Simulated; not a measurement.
{"formula": "BaCa6O(PO4)4", "space_group": "R-3m", "property": "Raman spectrum", "method": {"name": "harmonic modes at Γ, from force constants, Born charges and Raman tensors by perturbation theory in r²SCAN, with Placzek's formula for a powder's areas at 532 nm and 300 K, off resonance", "program": "The DFT code, with our own scripts for the modes, their symmetries and their areas", "known_error": "In our tests on 40 insulators, half of 110 measured Raman lines were met within 1.4%, and nine in ten within 7%; the line of largest area was the one that is measured strongest in 8 of 10 crystals (whose spectra we took from memory), and no efficiency was set against a measured one."}, "notes": ["Strongest means of largest area. Widths aren't calculated, and a narrow line may stand taller.", "Only a few kinds of bond are examined in naming a mode's motion, so it may also stretch others.", "Wavevectors q are in the reciprocal axes of the conventional cell.", "The remaining notes are on the crystal's structure and ground state.", "A measured crystal that otherwise matches it is reported with a distortion to a lower symmetry, which the calculated one lacks.", "The gap in r²SCAN is typically 20 to 30% too narrow, by our tests."], "caution": "Some of these results are doubtful; see the notes after them.", "structure": {"cell": {"a": 7.094, "c": 25.054}, "sites": [["Ba", "3a", 0, 0, 0], ["Ca", "18h", 0.1553, 0.8447, 0.4361], ["P", "6c", 0, 0, 0.1334], ["P", "6c", 0, 0, 0.317], ["O", "3b", 0, 0, 0.5], ["O", "6c", 0, 0, 0.1951], ["O", "6c", 0, 0, 0.3792], ["O", "18h", 0.1174, 0.8826, 0.7048], ["O", "18h", 0.1187, 0.8813, 0.1146]], "relaxed_in": "r²SCAN", "starting_structure": "a measured one from the Crystallography Open Database"}, "values": {"lines_allowed_by_symmetry": 23, "strongest_line_cm-1": 978, "strongest_line_percent_of_area": 26, "strongest_line_efficiency_1e-9_per_cm_per_sr": 31, "total_efficiency_1e-9_per_cm_per_sr": 120, "lines": [{"frequency_cm-1": 68, "symmetry": "Eg", "area_percent_of_strongest": 3, "kinetic_energy_and_motion": "O 55%, Ca 44%"}, {"frequency_cm-1": 116, "symmetry": "Eg", "area_percent_of_strongest": 3, "kinetic_energy_and_motion": "Ca 64%, O 26%"}, {"frequency_cm-1": 146, "symmetry": "A1g", "area_percent_of_strongest": 4, "kinetic_energy_and_motion": "O 65%, P 26%; shifts PO₄ groups"}, {"frequency_cm-1": 178, "symmetry": "Eg", "area_percent_of_strongest": 2, "kinetic_energy_and_motion": "O 41%, Ca 37%, P 22%; shifts PO₄ groups"}, {"frequency_cm-1": 194, "symmetry": "Eg", "area_percent_of_strongest": 3, "kinetic_energy_and_motion": "O 50%, P 28%, Ca 22%; shifts PO₄ groups"}, {"frequency_cm-1": 212, "symmetry": "A1g", "area_percent_of_strongest": 2, "kinetic_energy_and_motion": "O 63%, P 28%; shifts PO₄ groups"}, {"frequency_cm-1": 217, "symmetry": "Eg", "area_percent_of_strongest": 32, "kinetic_energy_and_motion": "O 73%, Ca 26%; turns PO₄ groups"}, {"frequency_cm-1": 257, "symmetry": "Eg", "area_percent_of_strongest": 6, "kinetic_energy_and_motion": "O 63%, Ca 35%; turns PO₄ groups"}, {"frequency_cm-1": 265, "symmetry": "A1g", "area_percent_of_strongest": "<1", "kinetic_energy_and_motion": "Ca 86%"}, {"frequency_cm-1": 291, "symmetry": "Eg", "area_percent_of_strongest": 4, "kinetic_energy_and_motion": "Ca 67%, O 26%"}, {"frequency_cm-1": 328, "symmetry": "A1g", "area_percent_of_strongest": 1, "kinetic_energy_and_motion": "Ca 90%"}, {"frequency_cm-1": 418, "symmetry": "Eg", "area_percent_of_strongest": 29, "kinetic_energy_and_motion": "O 99%; bends PO₄ groups"}, {"frequency_cm-1": 436, "symmetry": "Eg", "area_percent_of_strongest": 24, "kinetic_energy_and_motion": "O 98%; bends PO₄ groups"}, {"frequency_cm-1": 562, "symmetry": "A1g", "area_percent_of_strongest": 16, "kinetic_energy_and_motion": "O 70%, P 29%; bends PO₄ groups"}, {"frequency_cm-1": 578, "symmetry": "Eg", "area_percent_of_strongest": 8, "kinetic_energy_and_motion": "O 80%, P 20%; bends PO₄ groups"}, {"frequency_cm-1": 597, "symmetry": "A1g", "area_percent_of_strongest": 1, "kinetic_energy_and_motion": "O 71%, P 25%; bends PO₄ groups"}, {"frequency_cm-1": 603, "symmetry": "Eg", "area_percent_of_strongest": 8, "kinetic_energy_and_motion": "O 77%, P 21%; bends PO₄ groups"}, {"frequency_cm-1": 934, "symmetry": "A1g", "area_percent_of_strongest": 87, "kinetic_energy_and_motion": "O 98%; stretches P–O symmetrically"}, {"frequency_cm-1": 978, "symmetry": "A1g", "area_percent_of_strongest": 100, "kinetic_energy_and_motion": "O 98%; stretches P–O symmetrically"}, {"frequency_cm-1": 1011, "symmetry": "A1g", "area_percent_of_strongest": 13, "kinetic_energy_and_motion": "O 60%, P 40%; stretches P–O antisymmetrically"}, {"frequency_cm-1": 1032, "symmetry": "Eg", "area_percent_of_strongest": 16, "kinetic_energy_and_motion": "O 56%, P 44%; stretches P–O antisymmetrically"}, {"frequency_cm-1": 1039, "symmetry": "A1g", "area_percent_of_strongest": 8, "kinetic_energy_and_motion": "O 60%, P 40%; stretches P–O antisymmetrically"}, {"frequency_cm-1": 1073, "symmetry": "Eg", "area_percent_of_strongest": 10, "kinetic_energy_and_motion": "O 58%, P 42%; stretches P–O antisymmetrically"}], "optical_modes_by_where_symmetry_allows_them": {"Raman": "10A1g + 13Eg", "infrared": "11A2u + 14Eu", "neither Raman nor infrared": "3A1u + 3A2g"}, "mean_electronic_permittivity": 2.9}, "ground_state": {"method": "r²SCAN", "program": "dft", "energy_above_hull_meV_per_atom": 0, "magnetic_order": "none"}, "notes_on_the_results": {"notes": ["The line at 934 cm⁻¹ is 87% as strong as the strongest, so a small error could make them change places.", "In the vibration at 978 cm⁻¹, with the largest move of an atom taken as 0.1 Å, the first-order changes of length include −0.03 to +0.11 Å for P–O (1.53 to 1.56 Å long, and changing most at 1.55) and −0.06 to +0.01 Å for Ca–O (2.36 to 2.52 Å long, and changing most at 2.38).", "For the three strongest lines, the sites with at least 15% of the kinetic energy are: O5 (62%) and O2 (35%) in the A1g line at 978 cm⁻¹; O4 (59%) and O3 (39%) in the A1g line at 934 cm⁻¹; O5 (34%), Ca (26%) and O4 (23%) in the Eg line at 217 cm⁻¹. An element's sites are numbered in the structure's order.", "Its harmonic spectrum, by frozen waves, has a mode of 46i cm⁻¹ at q = (0, 1/2, 1), so the crystal may distort at 0 K, and all of this is for the undistorted structure.", "The remaining notes are on the crystal's structure and ground state.", "The crystal's relaxation began in space group C2/m with 28 atoms in the primitive cell, and ended within 0.03 Å of the higher symmetry of space group R-3m."]}, "run_times": {"this_property": ["r²SCAN DFPT Γ-point phonons, permittivity and Born charges with their ground state (28 atoms, 30 k-points, further k-points of its own for the field's response): 76 s on 16 vCPUs (AMD EPYC).", "r²SCAN DFPT Raman tensors and χ⁽²⁾ with their ground state (28 atoms, 18 k-points, further k-points of its own for the field's response): 95 s on 16 vCPUs (AMD EPYC).", "Together these used 46 vCPU-minutes."]}}